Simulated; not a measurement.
{"formula": "Ho2ReC2", "space_group": "Pnma", "property": "optical response and colour of a metal", "method": {"name": "r²SCAN", "program": "our DFT code", "known_error": "In our tests on 21 metals, its reflectance near 633 nm missed the measured one by 4 percentage points in the median, but by 19 to 28 in copper, TiN and AuAl₂, and in an earlier test by 38 in VN."}, "notes": ["The spectrum is that of independent particles, without local fields or spin–orbit coupling. The free electrons' damping isn't calculated, but taken as 0.1 eV. The transitions between bands are smeared by 0.1 eV, and their lifetimes, which would smooth peaks and dips, are left out.", "A reflectance is a flat surface's at normal incidence, and the colour is that of its mirror reflection in daylight. They and ε are means over polarisations. The film is free-standing and has that mean ε, and the sunlight is AM1.5G. The sphere is far smaller than the wavelength, and a value for a range is a mean over photon energy. The dip is the lowest clear local minimum from 390 to 750 nm, and its place is only rough.", "The 4f electrons of Ho are held in the core, so every transition from or to them is missing.", "The lowest plasmon is taken as the first energy at which ε₁ rises through zero with an ε₂ under 2, or under 5 if that zero is sharp. The strongest peak of energy loss can lie far higher. Over 8 eV ε₁ often grazes zero, so the plasmon can be many eV wide, and another zero could have counted. Its energy hasn't been tested against measurement.", "The remaining notes are on the crystal's structure and ground state.", "Ho is calculated as trivalent, with its 4f electrons held in the core, so their moment and levels are left out. Its PAW file is pslibrary's, regenerated with an added f projector that was set by agreement with VASP.", "The ground state's values with spin–orbit coupling are our DFT code's without it, plus the changes that VASP finds in r²SCAN, since our DFT code can't add it with our PAW files that hold 4f electrons in the core."], "values": {"unscreened_plasma_energy_of_free_electrons_eV": 2.61, "least_unscreened_plasma_energy_over_polarisations_eV": 2.27, "polarisation_of_plasmon_and_onset": "along a", "lowest_plasmon_eV": 17.87, "interband_onset_eV": null, "reflectance_percent": {"450 nm": 43, "550 nm": 42, "633 nm": 43, "650 nm": 43}, "permittivity_at_633_nm": {"ε1": 5.7, "ε2": 14}, "dip_in_reflectance": {"wavelength_nm": 480, "reflectance_percent": 40}, "interband_ε2": {"0.5 eV": 25, "0.75 eV": 20, "1 eV": 16, "1.25 eV": 15, "1.5 eV": 19, "2 eV": 14, "3 eV": 12, "5 eV": 6.7}, "colour_CIELAB": {"L*": 71, "a*": 2, "b*": -1, "C*": 2}, "sunlight_absorbed_by_an_opaque_piece_percent": 54, "daylight_through_a_10_nm_film_percent": 32, "width_of_hyperbolic_range_eV": 0.0, "absorption_of_a_small_sphere_in_water_um2_per_um3": {"400 to 700 nm": 15, "700 to 1350 nm": 6.6}, "mean_interband_ε2_from_800_to_2500_nm": 18}, "structure": {"cell": {"a": 6.526, "b": 5.073, "c": 9.798}, "sites": [["Ho", "4c", 0.0334, 0.25, 0.216], ["Ho", "4c", 0.1793, 0.25, 0.5565], ["Re", "4c", 0.2202, 0.25, 0.8662], ["C", "4c", 0.3225, 0.25, 0.049], ["C", "4c", 0.4528, 0.25, 0.7409]], "relaxed_in": "r²SCAN", "starting_structure": "a calculated one from the Materials Project"}, "ground_state": {"method": "r²SCAN", "program": "our DFT code", "energy_above_hull_meV_per_atom": 0, "magnetic_order_without_4f_moments": "none"}, "notes_on_the_results": {"notes": ["The free electrons' plasma energy is 2.61 eV (2.9 along a, 2.7 along b and 2.3 along c). The plasmon is given for light polarised along a, where the crystal conducts best. That polarisation's ε₁ first rises through zero at 0.55 eV, but with an ε₂ of 22 that is too damped to count as a plasmon. The lowest zero that is sharp, or has little loss, is the plasmon at 17.87 eV.", "For light polarised along a, the ε₂ of the transitions between bands is already over 1 at 0.3 eV, the lowest energy that is looked at, so no onset is given. A clear window, in which it stays under 1 just above the plasmon, is looked for only where the plasmon lies under 5 eV.", "At 633 nm, by axis, ε is 4.5 + 16i along a, 4.0 + 9.6i along b and 8.7 + 17i along c. Depending on the polarisation, it reflects 46% along a, 36% along b and 46% along c, a contrast of 10 points.", "The absorption of a small sphere of it in water has no strong, clear peak between 0.5 and 5 eV, but rises to 49 μm² per μm³ by 5 eV. The sphere's plasmon needs ε₁ near −3.5 and a small ε₂.", "From 6.41 eV to 8 eV, the highest that is looked at, ε₁ is negative for one polarisation and positive for another, and that is the widest of several such stretches. But to count as hyperbolic it has to be larger in size than ε₂ in both, and no such range is 0.05 eV wide. Within that stretch it comes nearest at 7.03 eV, where ε is 0.37 + 6.4i along a, 0.64 + 4.4i along b and −0.77 + 5.5i along c."]}, "run_times": {"this_property": ["Our DFT code, r²SCAN single point with independent-particle optics (20 atoms, 180 k-points, 157 empty bands): 53 min on 16 vCPUs (AMD EPYC)."]}}